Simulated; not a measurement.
{"formula": "Li4P2O7", "space_group": "C2/c", "property": "effective masses", "method": {"name": "r²SCAN without spin–orbit coupling or phonons, as the bare bands' conductivity masses, averaged over each edge's carriers at 300 K", "program": "The DFT code and BoltzTraP2 26.3.1", "known_error": "We have no test on bands as narrow as its holes', whose masses depend strongly on the functional, and whose real carriers often hop as small polarons, while in our tests the electrons' masses of 12 semiconductors were 8% off HSE06's."}, "notes": ["A carrier's mass is the harmonic mean over directions.", "The distance to the next band is the least at one k-point, among the states within 0.1 eV of the edge.", "Coordinates of k are in the reciprocal axes of the conventional cell.", "The remaining notes are on the crystal's structure and ground state.", "The gap in r²SCAN is typically 20 to 30% too narrow, by our tests."], "values": {"electron_mass_mₑ": 0.63, "electron_masses_by_direction_mₑ": {"at 2° from [101]": 0.58, "across that direction": 0.65}, "electron_density_of_states_mass_mₑ": 0.62, "effective_density_of_conduction_states_at_300_K_per_cm3": 1.2e+19, "conduction_bottom_at": "Γ", "distance_to_the_next_conduction_band_eV": 1.53, "hole_mass_mₑ": 12, "hole_masses_by_direction_mₑ": {"at 17° from c": 5.4, "along b": 30, "at 17° from the normal to the bc plane": 45}, "hole_density_of_states_mass_mₑ": 17, "effective_density_of_valence_states_at_300_K_per_cm3": 1.7e+21, "valence_top_at": "near k = (0.44, 0, −0.26)", "distance_to_the_next_valence_band_eV": 0.0}, "structure": {"cell": {"a": 12.98, "b": 5.104, "c": 8.974, "beta": 104.28}, "sites": [["Li", "8f", 0.0813, 0.1563, 0.0428], ["Li", "8f", 0.2346, 0.11, 0.8521], ["P", "8f", 0.1054, 0.3689, 0.3597], ["O", "4e", 0, 0.4976, 0.25], ["O", "8f", 0.0687, 0.1848, 0.4674], ["O", "8f", 0.1641, 0.3924, 0.9397], ["O", "8f", 0.1664, 0.2271, 0.2577]], "relaxed_in": "r²SCAN", "starting_structure": "a calculated one from the Materials Project"}, "ground_state": {"method": "r²SCAN", "program": "dft", "energy_above_hull_meV_per_atom": 0, "magnetic_order": "none"}, "notes_on_the_results": {"notes": ["The remaining notes are on the crystal's structure and ground state.", "The crystal's relaxation began in space group P2_1/c with 52 atoms in the primitive cell, and ended within 0.03 Å of the higher symmetry of space group C2/c."]}, "run_times": {"this_property": ["r²SCAN single point with band energies, 5 runs (26 atoms, 36 k-points): from 8 s (bands at 57 k-points) to 17 s (bands at 320 k-points) on 16 vCPUs (AMD EPYC), summing to 71 s.", "r²SCAN single point with band energies (26 atoms, 36 k-points, bands at 1 k-point): 7 s on 4 vCPUs (AMD EPYC).", "BoltzTraP2, band interpolation and Boltzmann transport (26 atoms, 7 bands, 565 irreducible k-points): 11 s on 4 vCPUs (AMD EPYC).", "Together these used 20 vCPU-minutes."]}}